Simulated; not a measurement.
{"molecule": "Os(OH)4", "what": "How tetrahydroxoosmium ionises, takes up an electron and breaks into ions, in the gas", "formula": "H4O4Os", "ligands": {"OH": "hydroxo"}, "about": "Each species is calculated as one molecule in vacuum, in its lowest form found. Molecules are chosen to fill series, and some have never been made.", "series": ["The ions of M(OH)4, in the gas", "The ions of OsX4, in the gas", "The ions of Os(OH)ₙ, in the gas", "Ions by the loss of OH from M(OH)4, in the gas", "Ions by the loss of X from OsX4, in the gas", "Ions by the loss of OH from Os(OH)ₙ, in the gas"], "method": {"program": "PySCF 2.15.1, with density fitting. Our own code converges most of its orbitals, by direct minimisation, moves the atoms, and does some of its sums in a faster order.", "structures": "Relaxed in ωB97X-D3(BJ) and def2-TZVP (def2-SVP on C and H past 12 atoms), with core potentials beyond Kr, and with diffuse s and p functions for an anion. Differences of its forces gave the harmonic vibrations. Hirshfeld's charges and spins rest on spherical, spin-restricted Hartree–Fock atoms in their ground configurations, with fractional fillings.", "search": "A neutral's shapes, conformers and spins were searched with the learned potential OrbMol-v2, and then with DFT. Each ion was relaxed in its likely spins, first in def2-SVP, from the neutral's structure, from forms that the potential proposed and, with up to 8 atoms, from stretched and bent ones. It's the lowest form that any start reached, even if its bonds changed. Other isomers weren't searched for, and may lie lower.", "energies": "Differences of single points on those structures, with all electrons and scalar relativity (X2C), in x2c-TZVPPall with diffuse s, p and d functions (on H, x2c-TZVPall with a diffuse s). Each electronic state is the lowest found in ωB97X-D3(BJ), and the other methods start from it. Open shells are unrestricted, and so is a singlet where that was found to lower it. The main method is ωB97M-V, whose VV10 term is added after convergence, and B2GP-PLYP is a double hybrid. Each species has the spin that is lowest in ωB97M-V, unless all three other functionals put another lower. PBE0, and r²SCAN more so, tend to spread a hole or an extra electron too widely, which makes such ions too stable. An anion counts only if it holds its electron, in ωB97M-V and at its own structure, since the energy of one that doesn't depends on the basis.", "CCSD(T)": "On BHandHLYP's determinant of the same state, in x2c-QZVPPall with diffuse s to f functions (on H, x2c-TZVPPall with diffuse s and p). The empty orbitals are cut to the natural ones with fillings over about 10⁻⁴, and MP2 adds the rest. The valence is correlated, with the outer core of groups 1 to 12 and the filled d shell of groups 13 and 14. It isn't extrapolated to a complete basis.", "shared_terms": "Every method's value includes the same spin–orbit shift, from two-component X2C with Boettger's screening, in a split-valence basis, with 30% exact and 70% non-collinear Slater exchange, whose spin part is scaled where a transition metal's spin would otherwise change. In tests that scaling itself lowered a state by up to 0.14 eV (2% of an ionisation energy), and which states had it isn't recorded. The shift can also miss much of a degenerate level's lowering, which matters most in small radicals of heavy metals. Adiabatic values and thresholds are for 0 K, with the same unscaled zero-point energies. Vertical ones have none. An affinity is positive where the anion lies below the neutral.", "neutrals_whose_search_was_refined_in_PBE0-D3(BJ)_in_dft": ["OH"]}, "checks_against_measurements": ["On 24 measured vertical ionisation energies of transition metals' compounds (d⁰ and d¹⁰ halides and oxides, metallocenes and two carbonyls), ωB97M-V is off by a mean of 0.22 eV (2.3%), which passes the limit of 5% that was set beforehand, as do its trends. It had no case like this one, so this counts as unchecked.", "On 23 measured adiabatic ionisation energies of transition metals' compounds (small oxides, carbonyls, Cp compounds and three monofluorides), ωB97M-V is off by a mean of 0.22 eV (2.9%), which passes the limit of 5% that was set beforehand, as do its trends. It had no case like this one, so this counts as unchecked.", "On 36 measured adiabatic electron affinities of transition metals' compounds (mostly oxides and carbonyls, with only two halides), ωB97M-V is off by a mean of 0.20 eV (9.8%), which passes the limit of 12% that was set beforehand, as do its trends. It had no case like this one, so this counts as unchecked.", "On 14 measured vertical detachment energies (two thirds of them of metal halides' closed-shell anions), ωB97M-V is off by a mean of 0.13 eV (2.7%), but that is too few to judge. It gave no value for 1 more. Its mean signed error is -2.0%, and its largest is 0.22 eV. Its differences between related molecules are 17% off, and 5 of the 5 that are clearly not zero have the right sign. The other methods' mean errors are PBE0-D3(BJ) 11.1% on 14, r²SCAN-D4 15.0% on 14, B2GP-PLYP-D3(BJ) 5.4% on 14, CCSD(T) 1.2% on 14.", "On 16 measured thresholds of dissociative ionisation (of halomethanes, three hydrides and three carbonyls), ωB97M-V is off by a mean of 0.25 eV (2.1%), which passes the limit of 3% that was set beforehand, as do its trends. It had no case like this one, so this counts as unchecked.", "Vertical affinities and the other thresholds have no check of their own."], "check_of_the_search": "120 of these molecules, of up to 25 atoms, were drawn at random and calculated again from other starts, with twice the search. Of 63 main-group ones, 59 kept their ionisation energies and adiabatic affinity within 0.05 eV (about 0.5% of an ionisation energy), and in 1 a value changed by over 0.2 eV or only one search found the ion. Of 57 with a transition metal, 54 kept their ionisation energies and adiabatic affinity within 0.05 eV (about 0.5% of an ionisation energy), and in none a value changed by over 0.2 eV or only one search found the ion.", "check_in_a_second_code": "Psi4 1.11 repeated ωB97M-V's single points for 56 small molecules drawn at random, from its own first guess and with no search for the electronic state. Of 99 adiabatic ionisation energies and affinities, 88 agree within 0.02 eV (about 0.2% of an ionisation energy, or 1% of an affinity), and 9 differ by over 0.1 eV. In 8 of those Psi4's total energies are the higher, as they would be if it stopped in a higher state. The median difference is 0.3 meV. ", "doubts": ["Some of these results are doubtful; see the notes after them."], "ionisation": {"vertical_ionisation_energy": {"eV": {"ωB97M-V": 9.17, "PBE0-D3(BJ)": 8.94, "r²SCAN-D4": 8.61, "B2GP-PLYP-D3(BJ)": 8.72, "CCSD(T)": 8.79}, "agreement": "They agree on its sign, and span 0.56 eV (6% of ωB97M-V's).", "of_which_eV": {"spin–orbit": 0.09}}, "adiabatic_ionisation_energy": {"eV": {"ωB97M-V": 8.26, "PBE0-D3(BJ)": 8.06, "r²SCAN-D4": 8.01, "B2GP-PLYP-D3(BJ)": 8.07, "CCSD(T)": 8.29}, "agreement": "They agree on its sign, and span 0.28 eV (3% of ωB97M-V's).", "of_which_eV": {"zero-point": 0.08, "spin–orbit": 0.2}}, "the_ion's_relaxation_from_the_neutral's_structure_in_ωB97M-V_eV": -1.11, "the_orbital_that_is_emptied_in_ωB97M-V": {"percent_on": {"Os 5d": 56, "O 2p": 43}, "rms_radius_Å": 1.6, "without_that_electron_it_is_a": "doublet"}}, "attachment": {"vertical_electron_affinity": {"eV": {"ωB97M-V": 1.97, "PBE0-D3(BJ)": 1.84, "r²SCAN-D4": 1.64, "B2GP-PLYP-D3(BJ)": 1.87, "CCSD(T)": 1.97}, "agreement": "They agree on its sign, and span 0.33 eV (17% of ωB97M-V's).", "of_which_eV": {"spin–orbit": -0.19}}, "adiabatic_electron_affinity": {"eV": {"ωB97M-V": 2.5, "PBE0-D3(BJ)": 2.31, "r²SCAN-D4": 2.15, "B2GP-PLYP-D3(BJ)": 2.38, "CCSD(T)": 2.52}, "agreement": "They agree on its sign, and span 0.37 eV (15% of ωB97M-V's).", "of_which_eV": {"zero-point": 0.04, "spin–orbit": -0.23}}, "anion's_vertical_detachment_energy": {"eV": {"ωB97M-V": 2.9, "PBE0-D3(BJ)": 2.62, "r²SCAN-D4": 2.53, "B2GP-PLYP-D3(BJ)": 2.79, "CCSD(T)": 2.86}, "agreement": "They agree on its sign, and span 0.37 eV (13% of ωB97M-V's).", "of_which_eV": {"spin–orbit": -0.07}}, "the_ion's_relaxation_from_the_neutral's_structure_in_ωB97M-V_eV": -0.54, "the_extra_electron's_orbital_in_the_relaxed_anion_in_ωB97M-V": {"percent_on": {"Os 5d": 72, "Os 6s": 26}, "rms_radius_Å": 1.4, "without_that_electron_it_is_a": "quintet"}}, "breaking": {"a_threshold_is": "The least energy that an electron has to bring, for two parts at rest in their lowest forms. An ion can appear later than that, since no barrier or rate of breaking is calculated, and attachment happens only at the molecule's resonances, which aren't calculated either. A negative threshold means that the step gives out energy. To break a bond into neutrals or an ion pair, an electron usually has to excite the molecule first, which can take several eV more than the energy given. Only the breaks that are listed were calculated, and another, such as one within a ligand or the loss of H2 or HX, may need less.", "breaks": [{"parts": [{"species": "Os(OH)3", "name": "trihydroxoosmium", "spins": {"Os(OH)3": "doublet", "Os(OH)3⁺": "triplet", "Os(OH)3⁻": "singlet"}, "in_ωB97M-V_eV": {"adiabatic ionisation energy": 7.89, "adiabatic electron affinity": 1.13}}, {"species": "OH", "name": "hydroxyl radical", "spins": {"OH": "doublet", "OH⁺": "triplet", "OH⁻": "singlet"}, "in_ωB97M-V_eV": {"adiabatic ionisation energy": 12.98, "adiabatic electron affinity": 1.7}}], "thresholds": [{"bond dissociation energy at 0 K": "Os(OH)4 → Os(OH)3 + OH", "eV": {"ωB97M-V": 3.08, "PBE0-D3(BJ)": 3.08, "r²SCAN-D4": 3.3, "B2GP-PLYP-D3(BJ)": 3.13, "CCSD(T)": 3.16}, "agreement": "They agree on its sign, and span 0.22 eV (7% of ωB97M-V's).", "of_which_eV": {"zero-point": -0.11, "spin–orbit": 0.15}}, {"dissociative ionisation": "e⁻ + Os(OH)4 → Os(OH)3⁺ + OH + 2 e⁻", "eV": {"ωB97M-V": 10.97, "PBE0-D3(BJ)": 10.86, "r²SCAN-D4": 10.94, "B2GP-PLYP-D3(BJ)": 10.95, "CCSD(T)": 11.11}, "agreement": "They agree on its sign, and span 0.25 eV (2% of ωB97M-V's).", "of_which_eV": {"zero-point": -0.14, "spin–orbit": 0.19}, "dissociation_energy_of_Os(OH)4⁺_into_these_in_ωB97M-V_eV": 2.71}, {"dissociative ionisation": "e⁻ + Os(OH)4 → Os(OH)3 + OH⁺ + 2 e⁻", "eV": {"ωB97M-V": 16.06, "PBE0-D3(BJ)": 16.04, "r²SCAN-D4": 16.29, "B2GP-PLYP-D3(BJ)": 16.05, "CCSD(T)": 16.08}, "agreement": "They agree on its sign, and span 0.25 eV (2% of ωB97M-V's).", "of_which_eV": {"zero-point": -0.15, "spin–orbit": 0.15}, "dissociation_energy_of_Os(OH)4⁺_into_these_in_ωB97M-V_eV": 7.8}, {"dissociative attachment": "e⁻ + Os(OH)4 → Os(OH)3⁻ + OH", "eV": {"ωB97M-V": 1.96, "PBE0-D3(BJ)": 1.98, "r²SCAN-D4": 2.29, "B2GP-PLYP-D3(BJ)": 1.84, "CCSD(T)": 1.8}, "agreement": "They agree on its sign, and span 0.49 eV (25% of ωB97M-V's).", "of_which_eV": {"zero-point": -0.11, "spin–orbit": 0.19}, "dissociation_energy_of_Os(OH)4⁻_into_these_in_ωB97M-V_eV": 4.46}, {"dissociative attachment": "e⁻ + Os(OH)4 → Os(OH)3 + OH⁻", "eV": {"ωB97M-V": 1.38, "PBE0-D3(BJ)": 1.5, "r²SCAN-D4": 1.69, "B2GP-PLYP-D3(BJ)": 1.39, "CCSD(T)": 1.38}, "agreement": "They agree on its sign, and span 0.31 eV (22% of ωB97M-V's).", "of_which_eV": {"zero-point": -0.11, "spin–orbit": 0.15}, "dissociation_energy_of_Os(OH)4⁻_into_these_in_ωB97M-V_eV": 3.88}, {"ion pair": "e⁻ + Os(OH)4 → Os(OH)3⁺ + OH⁻ + e⁻", "eV": {"ωB97M-V": 9.27, "PBE0-D3(BJ)": 9.28, "r²SCAN-D4": 9.32, "B2GP-PLYP-D3(BJ)": 9.21, "CCSD(T)": 9.33}, "agreement": "They agree on its sign, and span 0.12 eV (1% of ωB97M-V's).", "of_which_eV": {"zero-point": -0.14, "spin–orbit": 0.19}}]}], "notes": ["In ωB97M-V the lowest dissociative ionisation here is e⁻ + Os(OH)4 → Os(OH)3⁺ + OH + 2 e⁻, at 10.97 eV. It's the lowest in the other methods too.", "In ωB97M-V the lowest dissociative attachment here is e⁻ + Os(OH)4 → Os(OH)3 + OH⁻, at 1.38 eV. It's the lowest in the other methods too."]}, "structures": [{"species": "Os(OH)4", "spin": "triplet", "⟨S²⟩_in_ωB97M-V": 2.01, "spins_relaxed": ["singlet", "triplet", "quintet"], "electronic_energies_of_other_low_spins_over_this_one_eV": {"singlet": {"ωB97M-V": -0.02, "PBE0-D3(BJ)": 0.03, "r²SCAN-D4": 0.23, "B2GP-PLYP-D3(BJ)": 0.0}, "quintet": {"ωB97M-V": 0.11, "PBE0-D3(BJ)": 0.02, "r²SCAN-D4": 0.14, "B2GP-PLYP-D3(BJ)": 0.14}}, "starts_relaxed": {"by the learned potential": 110, "by DFT": 9}, "in_ωB97X-D3(BJ)": {"parts": [{"part": "Os", "count": 1, "Hirshfeld_charge_e": 0.51, "Hirshfeld_spin": 1.5}, {"part": "OH", "count": 2, "distances_Å": {"Os–O": 1.848}, "Hirshfeld_charge_e": -0.07, "Hirshfeld_spin": 0.04}, {"part": "OH", "count": 2, "distances_Å": {"Os–O": 1.923}, "Hirshfeld_charge_e": -0.18, "Hirshfeld_spin": 0.21}], "angles_degrees": {"O–Os–O": [88, 92, 166, 179]}, "zero_point_energy_eV": 1.478, "atoms_Å": "Os 0.000 0.000 0.000; O -0.135 -1.835 0.167; H -0.877 -2.228 -0.315; O 1.428 0.077 1.286; H 1.692 -0.758 1.683; O -1.412 -0.077 -1.304; H -1.840 0.756 -1.519; O -0.169 1.833 0.167; H 0.377 2.223 0.865"}}, {"species": "Os(OH)4⁺", "spin": "doublet", "⟨S²⟩_in_ωB97M-V": 0.75, "spins_relaxed": ["doublet", "quartet"], "starts_relaxed": {"by the learned potential": 36, "by DFT": 4}, "in_ωB97X-D3(BJ)": {"parts": [{"part": "Os", "count": 1, "Hirshfeld_charge_e": 0.88, "Hirshfeld_spin": 0.66}, {"part": "OH", "count": 1, "distances_Å": {"Os–O": 1.853}, "Hirshfeld_charge_e": 0.01, "Hirshfeld_spin": 0.22}, {"part": "OH", "count": 2, "distances_Å": {"Os–O": 1.806}, "Hirshfeld_charge_e": 0.05, "Hirshfeld_spin": 0.06}, {"part": "OH", "count": 1, "distances_Å": {"Os–O": 1.847}, "Hirshfeld_charge_e": 0.0, "Hirshfeld_spin": -0.01}], "angles_degrees": {"O–Os–O": [83, 102, 118, 120]}, "zero_point_energy_eV": 1.562, "atoms_Å": "Os 0.000 0.000 0.000; O -0.673 -1.439 0.954; H -1.254 -1.976 0.381; O 1.774 -0.337 0.029; H 2.139 -1.127 0.465; O -1.006 -0.717 -1.373; H -0.986 -0.250 -2.223; O -0.679 1.396 0.923; H -1.250 1.269 1.700"}}, {"species": "Os(OH)4⁻", "spin": "quartet", "⟨S²⟩_in_ωB97M-V": 3.76, "spins_relaxed": ["doublet", "quartet"], "electronic_energies_of_other_low_spins_over_this_one_eV": {"doublet": {"ωB97M-V": 0.52, "PBE0-D3(BJ)": 0.53, "r²SCAN-D4": 0.5, "B2GP-PLYP-D3(BJ)": 0.58, "note": "This is a mixture of spins (⟨S²⟩ is 1.45 in ωB97M-V), so the pure doublet's gap may differ much."}}, "starts_relaxed": {"by the learned potential": 68, "by DFT": 4}, "in_ωB97X-D3(BJ)": {"parts": [{"part": "Os", "count": 1, "Hirshfeld_charge_e": 0.21, "Hirshfeld_spin": 2.41}, {"part": "OH", "count": 4, "distances_Å": {"Os–O": 1.967}, "Hirshfeld_charge_e": -0.3, "Hirshfeld_spin": 0.15}], "angles_degrees": {"O–Os–O": [90, 180]}, "zero_point_energy_eV": 1.438, "atoms_Å": "Os 0.000 0.000 0.000; O 0.520 1.162 -1.499; H 0.987 0.629 -2.150; O 0.815 -1.540 -0.912; H 0.705 -2.317 -0.356; O -0.522 -1.162 1.498; H -0.983 -0.628 2.152; O -0.816 1.540 0.911; H -0.695 2.319 0.360"}}], "notes_on_the_results": {"doubts": ["ωB97M-V is 0.39 eV from CCSD(T) for the vertical ionisation energy, so the main value is unsure.", "The methods disagree on the spin of Os(OH)4: the singlet is lower in ωB97M-V, by up to 0.02 eV. The relaxed Os(OH)4 is taken as the triplet in every method.", "The quintet of Os(OH)4 lies too close to its triplet to be sure of its spin.", "The triplet of Os(OH)3⁻ lies too close to its singlet to be sure of its spin."]}, "run_times": ["search over shapes, conformers and spins, with the learned potential OrbMol-v2, 2 runs (7 to 9 atoms): 43 to 81 s each on 4 vCPUs (AMD EPYC).", "ωB97X-D3(BJ) relaxations of a neutral species, with its vibrations, and its single points in four functionals and with spin–orbit coupling, and its ions at that structure, its Hartree–Fock orbitals and its dipole in small fields, in PySCF (9 atoms): 1,181 s on 8 vCPUs (AMD EPYC).", "CCSD(T) in a quadruple-zeta basis, in PySCF, 12 runs (7 to 9 atoms): 222 to 2,322 s each on 16 vCPUs (AMD EPYC).", "search over the ions' shapes, conformers and spins, with the learned potential OrbMol-v2, 2 runs (7 to 9 atoms): 60 to 111 s each on 4 vCPUs (AMD EPYC).", "ωB97X-D3(BJ) relaxations of a cation, with its vibrations, and its single points in four functionals and with spin–orbit coupling, in PySCF (9 atoms): 1,113 s on 8 vCPUs (Intel Xeon).", "ωB97X-D3(BJ) relaxations of an anion, with its vibrations, and its single points in four functionals and with spin–orbit coupling, in PySCF (9 atoms): 1,110 s on 8 vCPUs (AMD EPYC).", "ωB97X-D3(BJ) relaxations of a neutral species, with its vibrations, and its single points in four functionals and with spin–orbit coupling, and its ions at that structure, its Hartree–Fock orbitals and its dipole in small fields, in PySCF, 2 runs (2 to 7 atoms): 21 to 2,529 s each on 4 vCPUs (AMD EPYC).", "ωB97X-D3(BJ) relaxations of a cation, with its vibrations, and its single points in four functionals and with spin–orbit coupling, in PySCF, 2 runs (2 to 7 atoms): 16 to 1,125 s each on 4 vCPUs (AMD EPYC).", "ωB97X-D3(BJ) relaxations of an anion, with its vibrations, and its single points in four functionals and with spin–orbit coupling, in PySCF, 2 runs (2 to 7 atoms): 16 to 1,564 s each on 4 vCPUs (AMD EPYC).", "CCSD(T) in a quadruple-zeta basis, in PySCF, 3 runs (2 atoms): 8 s each on 4 vCPUs (AMD EPYC)."]}